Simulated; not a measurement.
{"formula": "La2CuAu3Si4", "space_group": "P-4m2", "property": "electric field gradients and quadrupole couplings", "method": {"name": "r²SCAN", "program": "dft", "known_error": "These runs use's own PAW data, which differ from the ground state's."}, "notes": ["The gradients are for atoms at rest. Vzz is the tensor's principal value of largest size. A coupling is the size of eQVzz/h, for the isotope's tabulated quadrupole moment Q (Stone, IAEA, INDC(NDS)-0833, 2021). A site's number counts its element's sites in the structure's order.", "Spin–orbit coupling is left out, which can move the gradients at and beside Au. In our tests it moved some heavy elements' by next to nothing, and Bi's in Bi₂Se₃ by over half."], "caution": "Some of these results are doubtful; see the notes after them.", "values": {"sites": {"La": {"Vzz_1e21_V_per_m2": 4.79, "asymmetry": 0.06, "isotope": "139La", "quadrupole_coupling_size_MHz": 23.8, "highest_NQR_line_MHz": 5.11}, "Cu": {"Vzz_1e21_V_per_m2": -2.49, "asymmetry": 0.0, "isotope": "63Cu", "quadrupole_coupling_size_MHz": 13.2, "highest_NQR_line_MHz": 6.62}, "Au1": {"Vzz_1e21_V_per_m2": -13.9, "asymmetry": 0.0, "Vzz_axis": "along c", "isotope": "197Au", "quadrupole_coupling_size_MHz": 184, "highest_NQR_line_MHz": 92.1}, "Au2": {"Vzz_1e21_V_per_m2": -4.04, "asymmetry": 0.11, "Vzz_axis": "along c (towards a neighbouring Si)", "isotope": "197Au", "quadrupole_coupling_size_MHz": 53.4, "highest_NQR_line_MHz": 26.8}, "Si1": {"Vzz_1e21_V_per_m2": -3.79, "asymmetry": 0.0}, "Si2": {"Vzz_1e21_V_per_m2": -3.76, "asymmetry": 0.0}, "Si3": {"Vzz_1e21_V_per_m2": -1.01, "asymmetry": 0.93}}}, "structure": {"cell": {"a": 4.339, "c": 10.174}, "sites": [["La", "2g", 0, 0.5, 0.246], ["Cu", "1a", 0, 0, 0], ["Au", "1b", 0.5, 0.5, 0], ["Au", "2g", 0, 0.5, 0.6266], ["Si", "1c", 0.5, 0.5, 0.5], ["Si", "1d", 0, 0, 0.5], ["Si", "2g", 0, 0.5, 0.8733]], "relaxed_in": "r²SCAN", "starting_structure": "a calculated one from the Alexandria database"}, "ground_state": {"method": "r²SCAN", "program": "dft", "energy_above_hull_meV_per_atom": 43, "magnetic_order": "none"}, "notes_on_the_results": {"notes": ["By Löwdin's projections in the DFT code, Au1's d orbitals hold 9.52 electrons, and dxy + dx²−y² − (dxz + dyz)/2 − dz² is +0.02, with z along the axis of Vzz; Au2's d orbitals hold 9.46 electrons, and dxy + dx²−y² − (dxz + dyz)/2 − dz² is −0.01, with z along the axis of Vzz. These counts move charge from anions to cations, so they compare only between sites with like neighbours, and to about 0.03 electron. A positive imbalance makes Vzz more positive, but uneven p orbitals, which aren't counted, often outweigh it.", "The gradient at Au1 and Au2 is less sure than the known error says. Those of linear gold(I) were 11 to 38% too small, and those of square-planar gold(III) up to 1.9 mm/s off, most of all where the measured one is near zero.", "At La, Cu, Si1, Si2 and Si3, a coarser mesh of k-points may change the gradient by up to a quarter, or by 0.04 × 10²¹ V/m² where it is small.", "Where the asymmetry is near 1, Vzz's sign and axis say little."]}, "run_times": {"this_property": ["r²SCAN single point with electric field gradients (10 atoms, 2,048 k-points): 4.4 min on 4 vCPUs (Intel Xeon).", "r²SCAN single point with electric field gradients on a coarser k-mesh as a check (10 atoms, 968 k-points): 77 s on 4 vCPUs (Intel Xeon).", "r²SCAN single point (10 atoms, 486 k-points): 29 s on 4 vCPUs (AMD EPYC).", "Together these used 25 vCPU-minutes."]}}